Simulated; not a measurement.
{"formula": "SrMgAu4Sn2", "space_group": "R-3m", "property": "plasma frequency and Fermi velocity", "method": {"name": "r²SCAN", "program": "The DFT code and BoltzTraP2 26.3.1", "known_error": "In our tests on 28 metals, its plasma frequencies missed the measured ones by 13% in the median and were mostly too high, most of all in the magnets Fe and FeSn, at 1.7 and 2.6 times the measured."}, "notes": ["BoltzTraP2 interpolated the bands from 144 irreducible k-points. The sums over the Fermi surface are at 300 K, without spin–orbit coupling. The plasma frequency is Drude's, unscreened. All electrons are taken to have one mean free path λ, which isn't calculated. Correlations that make electrons heavier are left out."], "values": {"plasma_frequency_eV": 4.55, "rms_fermi_velocity_1e5_m_per_s": 7.54, "resistivity_times_mean_free_path_1e-16_ohm_m2": 19.2, "lowest_plasma_frequency_eV": 2.68, "highest_plasma_frequency_eV": 5.25, "resistivity_times_mean_free_path_along_best_axis_1e-16_ohm_m2": 15.0, "resistivity_times_mean_free_path_along_worst_axis_1e-16_ohm_m2": 43.2}, "structure": {"cell": {"a": 4.726, "c": 27.852}, "sites": [["Sr", "3a", 0, 0, 0], ["Mg", "3b", 0, 0, 0.5], ["Au", "6c", 0, 0, 0.1446], ["Au", "6c", 0, 0, 0.4003], ["Sn", "6c", 0, 0, 0.2467]], "relaxed_in": "r²SCAN", "starting_structure": "a calculated one from the Alexandria database"}, "ground_state": {"method": "r²SCAN", "program": "dft", "energy_above_hull_meV_per_atom": 66, "magnetic_order": "none"}, "notes_on_the_results": {"notes": ["The plasma frequency is 5.25 eV in the ab plane and 2.68 along c, with a root mean square of 4.55. On their own k-mesh, these sums have 0.31 states per eV and atom at the Fermi level.", "The resistivity times λ is 15.0 × 10⁻¹⁶ Ω m² in the ab plane and 43.2 along c, with a harmonic mean of 19.2."]}, "run_times": {"this_property": ["r²SCAN single point with band energies (8 atoms, 338 k-points, bands at 50 k-points): 14 s on 4 vCPUs (AMD EPYC).", "r²SCAN single point with band energies, 2 runs (8 atoms, 338 k-points): 10 s (bands at 144 k-points) and 17 s (bands at 320 k-points) on 16 vCPUs (AMD EPYC).", "BoltzTraP2, band interpolation and Boltzmann transport, 2 runs (8 atoms, 6 bands): 8 s (144 irreducible k-points) and 9 s (50 irreducible k-points) on 4 vCPUs (AMD EPYC).", "Together these used 9.3 vCPU-minutes."]}}